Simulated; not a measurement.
{"material": "amorphous Zn₄₈Hf₂₆Sn₁₆Ga₁₀ oxide", "family": "amorphous oxide semiconductors", "design": {"base": "Zn", "second": "Sn", "second_percent": 16, "third": "Ga", "third_percent": 10, "fourth": "Hf", "fourth_percent": 26}, "nominal_atomic_percent": {"Ga": 4.05, "Hf": 10.53, "O": 59.51, "Sn": 6.48, "Zn": 19.43}, "method": "One cell of this glass, which learned potentials quenched from the melt and DFT then relaxed. One cell's values scatter about the glass's. Springs kept the hot anions from pairing. So fast a quench leaves more disorder than a real glass has, and the composition may really crystallise or unmix. VASP then calculated the cells in r²SCAN+rVV10 at one k-point, without spin. A cell counts as relaxed if no force is over 0.15 eV/Å. A learned potential proposes how the ions follow a strain or a field, and directions in which it slides are pinned. That can leave one cell's modulus a fifth too high. The moduli are Voigt's averages, an upper bound. Neighbours are counted within 1.32 times the cation's usual distance to its three nearest anions, and their means are over the cations. The mean bond length averages each kind of bond's median. The formation energy is from the elements' crystals and molecules, whose runs had their own cutoff and k-meshes, with no correction. The electrons' responses are plain r²SCAN's. ε∞ is from our DFT code, by perturbation theory on a 3×3×3 mesh, with the cells as VASP had relaxed them. The ions' part of κ is VASP's, with Born charges from a finite field at one k-point. The spectrum is VASP's, of independent electrons on a 3×3×3 mesh, with the empty bands raised by HSE06's shift. Tauc's line is fitted where α is 30,000 to 200,000 per cm, and no gap is given where it ends well below the cells' lowest transitions. The index is at 633 nm, from our DFT code's ε∞, with that spectrum's dispersion.", "check_against_measurements": {"summary": "Against measurements on dense films and bulk glasses of oxides and oxynitrides, this method's mean error, and its root-mean-square error in a change, were: density 1% low and 5% (45 cases); Young's modulus 18% low and 21% (29 cases); index 1% high and 3% (34 cases); dielectric constant κ 3% low and 37% (76 cases); Tauc gap 13% low and 23% (31 cases, and 1 with no value). Over amorphous materials of all sorts, they were 1% high and 2% for 50 bond lengths, and 1% high and 13% for 53 coordination numbers. No formation energy or thermal conductivity was compared. Those cases had ε∞ from VASP's finite field at one k-point, so the index and κ with our DFT code's ε∞ haven't been compared with measurements.", "properties": {"density": {"bar": "met", "least_change_taken_as_resolved": "12%"}, "Young's modulus": {"bar": "missed, with an error in a change of 21% (23% among films), against a bar of 11% and 64% for predicting no change", "least_change_taken_as_resolved": "26%"}, "refractive index": {"bar": "missed, with an error in a change of 4.1% among films, against a bar of 3.5% and 19% for predicting no change", "least_change_taken_as_resolved": "7%"}, "dielectric constant κ": {"bar": "missed, with an error in a change of 37% (45% among films), against a bar of 15% and 90% for predicting no change", "least_change_taken_as_resolved": "57%"}, "mean bond length": {"bar": "missed, with an error in a change of 2.7% among films, against a bar of 2% and 22% for predicting no change", "least_change_taken_as_resolved": "4%"}, "mean coordination number": {"bar": "missed, with an error in a change of 13% (15% among films), against a bar of 10% and 69% for predicting no change", "least_change_taken_as_resolved": "17%"}}}, "atoms_in_the_cell": {"Ga": 4, "Hf": 11, "O": 59, "Sn": 6, "Zn": 19}, "density_g_per_cm3": 6.997, "youngs_modulus_gpa": 115.974, "mean_coordination": 5.075, "mean_bond_length_angstrom": 2.026, "formation_energy_ev_per_atom": -2.352, "static_dielectric_constant": 15.009, "refractive_index": 2.038, "bulk_modulus_gpa": 100.306, "shear_modulus_gpa": 44.356, "electronic_dielectric_constant": 4.025, "hse06_gap_between_levels_at_gamma_ev": 3.541, "failures": [], "structure_from_the_learned_potential": {"cubic_cell_side_angstrom": 10.676, "positions_angstrom": {"Ga": [[4.951, 3.653, 7.464], [6.444, 3.835, 4.945], [9.765, 5.46, 10.171], [2.049, 4.478, 0.254]], "Hf": [[2.464, 9.072, 3.769], [8.143, 4.183, 7.699], [1.142, 5.926, 2.789], [8.541, 5.368, 2.294], [0.776, 3.896, 7.535], [10.194, 0.417, 2.103], [5.431, 9.377, 5.706], [4.636, 9.317, 9.209], [3.094, 3.703, 5.043], [6.97, 2.562, 2.323], [2.834, 1.722, 8.662]], "O": [[10.583, 1.776, 0.647], [8.094, 0.786, 1.917], [4.978, 8.678, 2.379], [8.455, 8.527, 8.997], [6.977, 4.53, 3.167], [5.452, 0.867, 2.096], [6.572, 2.906, 6.864], [5.413, 7.715, 10.203], [1.581, 10.367, 2.511], [10.541, 5.776, 6.806], [7.678, 4.978, 5.83], [0.743, 7.725, 4.362], [9.532, 3.069, 6.755], [1.099, 3.323, 5.626], [9.951, 4.02, 9.041], [4.866, 2.282, 8.841], [2.382, 5.376, 7.22], [6.378, 0.153, 6.799], [0.615, 8.421, 7.05], [4.921, 6.01, 2.03], [4.856, 4.721, 5.702], [8.275, 6.003, 0.421], [7.479, 3.051, 9.254], [8.23, 6.024, 8.454], [5.049, 8.398, 7.506], [3.253, 10.471, 8.096], [6.801, 9.942, 4.252], [9.427, 0.262, 6.005], [5.909, 7.454, 5.199], [0.319, 4.829, 0.845], [2.847, 6.136, 10.533], [5.577, 3.197, 1.019], [7.826, 7.024, 3.27], [10.354, 7.029, 1.876], [7.678, 2.408, 4.364], [8.812, 8.055, 6.112], [3.048, 8.085, 5.66], [3.111, 8.946, 10.565], [9.576, 9.673, 3.462], [2.204, 5.5, 4.481], [0.957, 1.799, 7.987], [8.632, 0.796, 9.031], [1.329, 10.257, 5.192], [2.226, 3.732, 9.28], [10.149, 4.778, 3.461], [2.469, 4.407, 2.049], [2.971, 1.222, 10.592], [4.002, 10.216, 4.572], [8.567, 3.443, 1.434], [2.647, 2.157, 3.886], [10.402, 1.901, 3.487], [0.128, 6.831, 9.482], [5.209, 5.297, 8.271], [2.421, 7.545, 2.343], [7.759, 8.937, 0.984], [3.377, 2.79, 6.86], [10.635, 9.769, 0.451], [5.016, 3.024, 3.856], [5.869, 0.081, 9.827]], "Sn": [[10.2, 9.245, 5.301], [1.539, 6.722, 6.004], [6.695, 1.353, 8.424], [4.001, 7.419, 0.988], [9.627, 7.388, 7.873], [6.6, 9.948, 2.242]], "Zn": [[9.588, 3.276, 4.792], [9.09, 2.465, 10.272], [7.829, 6.738, 5.207], [1.121, 1.464, 4.78], [7.704, 0.713, 5.27], [2.0, 10.422, 0.606], [4.458, 4.186, 2.215], [2.269, 9.575, 6.802], [10.598, 3.205, 1.981], [7.277, 7.277, 9.978], [5.804, 6.998, 3.331], [4.842, 1.627, 0.242], [8.835, 9.92, 10.196], [0.449, 7.945, 0.303], [3.43, 5.614, 8.832], [4.206, 1.191, 3.531], [8.993, 8.263, 2.332], [9.884, 1.174, 7.59], [5.158, 6.47, 6.71]]}}, "structure_relaxed_by_dft": {"cubic_cell_side_angstrom": 10.685, "positions_angstrom": {"Ga": [[4.955, 3.66, 7.476], [6.446, 3.841, 4.944], [9.765, 5.465, 10.176], [2.05, 4.49, 0.254]], "Hf": [[2.464, 9.078, 3.771], [8.146, 4.175, 7.698], [1.152, 5.924, 2.797], [8.564, 5.374, 2.282], [0.787, 3.91, 7.544], [10.216, 0.409, 2.112], [5.41, 9.381, 5.713], [4.632, 9.327, 9.221], [3.103, 3.716, 5.041], [7.01, 2.555, 2.32], [2.84, 1.73, 8.669]], "O": [[10.613, 1.766, 0.655], [8.111, 0.777, 1.912], [4.948, 8.711, 2.379], [8.433, 8.533, 8.977], [6.998, 4.524, 3.162], [5.476, 0.892, 2.106], [6.582, 2.908, 6.87], [5.398, 7.719, 10.212], [1.575, 10.376, 2.52], [10.551, 5.775, 6.817], [7.678, 4.984, 5.84], [0.748, 7.728, 4.359], [9.545, 3.065, 6.76], [1.106, 3.339, 5.633], [9.965, 4.021, 9.037], [4.875, 2.274, 8.847], [2.379, 5.397, 7.24], [6.357, 0.149, 6.802], [0.61, 8.425, 7.058], [4.917, 6.035, 2.048], [4.855, 4.734, 5.732], [8.27, 6.016, 0.421], [7.501, 3.027, 9.258], [8.243, 6.012, 8.473], [5.055, 8.391, 7.526], [3.263, 10.483, 8.107], [6.78, 9.939, 4.254], [9.409, 0.24, 6.017], [5.918, 7.467, 5.207], [0.311, 4.82, 0.849], [2.836, 6.157, 10.546], [5.607, 3.214, 1.033], [7.832, 7.026, 3.25], [10.363, 7.014, 1.878], [7.668, 2.397, 4.356], [8.837, 8.036, 6.105], [3.045, 8.118, 5.668], [3.099, 8.962, 10.569], [9.575, 9.679, 3.459], [2.211, 5.513, 4.492], [0.968, 1.799, 7.979], [8.648, 0.773, 9.033], [1.319, 10.263, 5.197], [2.236, 3.741, 9.281], [10.169, 4.773, 3.467], [2.482, 4.427, 2.058], [2.988, 1.234, 10.602], [3.991, 10.235, 4.57], [8.596, 3.443, 1.419], [2.637, 2.173, 3.874], [10.405, 1.892, 3.498], [0.117, 6.85, 9.494], [5.227, 5.298, 8.303], [2.408, 7.558, 2.336], [7.745, 8.935, 0.978], [3.365, 2.799, 6.871], [10.633, 9.757, 0.469], [4.982, 3.06, 3.889], [5.878, 0.07, 9.844]], "Sn": [[10.201, 9.252, 5.298], [1.539, 6.735, 6.012], [6.705, 1.336, 8.432], [3.995, 7.432, 0.993], [9.629, 7.39, 7.879], [6.599, 9.957, 2.24]], "Zn": [[9.623, 3.279, 4.8], [9.131, 2.446, 10.261], [7.838, 6.739, 5.186], [1.129, 1.467, 4.798], [7.695, 0.701, 5.266], [1.994, 10.452, 0.601], [4.481, 4.204, 2.224], [2.24, 9.591, 6.831], [10.618, 3.197, 1.995], [7.256, 7.259, 9.962], [5.815, 7.039, 3.329], [4.865, 1.651, 0.237], [8.835, 9.903, 10.202], [0.501, 7.938, 0.317], [3.444, 5.641, 8.845], [4.201, 1.204, 3.523], [9.011, 8.269, 2.307], [9.9, 1.17, 7.585], [5.189, 6.481, 6.738]]}}, "run_times": ["r²SCAN response to a field in our DFT code, 4 runs (99 to 101 atoms): 32 to 38 s each on one H100."]}